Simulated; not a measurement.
{"formula": "Sr2Pt3InAl4", "space_group": "P-4m2", "property": "Bader charges", "method": {"name": "r²SCAN, with Bader's analysis of the density", "program": "our DFT code", "known_error": "In our tests on over 100 crystals, our DFT code's and VASP's mean charges of an element differed by 0.01 e in the median, and by about 0.3 e at most, in perchlorates, where our DFT code's match a calculation with all the electrons."}, "notes": ["Sites are numbered by element in the order of the structure's list, and are given only where an element's atoms differ by 0.05 e or more.", "A Bader charge is not an oxidation state: in a salt it's usually smaller, and in an alloy it also counts how the atoms share the space.", "Our own script averages the atoms' charges, and gives any maximum of the density on a bond between two like atoms of a non-metal or metalloid to those atoms.", "Electrons between the atoms, as in an electride, count as an atom's unless the density has a maximum there.", "The values leave out spin–orbit coupling."], "structure": {"cell": {"a": 4.37, "c": 10.815}, "sites": [["Sr", "2g", 0, 0.5, 0.2554], ["Pt", "1a", 0, 0, 0], ["Pt", "2g", 0, 0.5, 0.6215], ["In", "1b", 0.5, 0.5, 0], ["Al", "1c", 0.5, 0.5, 0.5], ["Al", "1d", 0, 0, 0.5], ["Al", "2g", 0, 0.5, 0.8558]], "relaxed_in": "r²SCAN", "starting_structure": "a calculated one from the Alexandria database"}, "values": {"mean_charges_e": {"Sr": 1.39, "Pt": -2.77, "In": -0.66, "Al": 1.55}, "charges_of_unlike_sites_e": {"Pt1": -2.09, "Pt2": -3.11, "Al1": 1.78, "Al2": 1.77, "Al3": 1.33}, "mean_basin_volumes_Å3": {"Sr": 18.2, "Pt": 35.2, "In": 25.8, "Al": 9.7}}, "ground_state": {"method": "r²SCAN", "program": "our DFT code", "energy_above_hull_meV_per_atom": 93, "magnetic_order": "none"}, "run_times": {"this_property": ["Our DFT code, r²SCAN single point with Bader charges (10 atoms, 432 k-points): 53 s on 4 vCPUs (Intel Xeon)."]}}